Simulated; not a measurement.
{"formula": "BiSnTe2", "space_group": "Cmcm", "property": "Bader charges", "method": {"name": "r²SCAN+rVV10, with Bader's analysis of the density", "program": "our DFT code", "known_error": "In our tests on over 100 crystals, our DFT code's and VASP's mean charges of an element differed by 0.01 e in the median, and by about 0.3 e at most, in perchlorates, where our DFT code's match a calculation with all the electrons."}, "notes": ["Sites are numbered by element in the order of the structure's list, and are given only where an element's atoms differ by 0.05 e or more.", "A Bader charge is not an oxidation state: in a salt it's usually smaller, and in an alloy it also counts how the atoms share the space.", "Our own script averages the atoms' charges, and gives any maximum of the density on a bond between two like atoms of a non-metal or metalloid to those atoms.", "Electrons between the atoms, as in an electride, count as an atom's unless the density has a maximum there.", "The values leave out spin–orbit coupling."], "values": {"mean_charges_e": {"Bi": 0.47, "Sn": 0.66, "Te": -0.57}, "charges_of_unlike_sites_e": {"Te1": -0.61, "Te2": -0.53}, "mean_basin_volumes_Å3": {"Bi": 28.8, "Sn": 26.2, "Te": 36.2}}, "structure": {"cell": {"a": 4.575, "b": 25.304, "c": 4.399}, "sites": [["Bi", "4c", 0, 0.0559, 0.25], ["Sn", "4c", 0, 0.3119, 0.25], ["Te", "4c", 0, 0.1826, 0.25], ["Te", "4c", 0, 0.4318, 0.25]], "relaxed_in": "r²SCAN+rVV10", "starting_structure": "a calculated one from the Alexandria database"}, "ground_state": {"method": "r²SCAN+rVV10", "program": "our DFT code", "energy_above_hull_meV_per_atom": 100, "magnetic_order": "none"}, "run_times": {"this_property": ["Our DFT code, r²SCAN+rVV10 single point with Bader charges (8 atoms, 336 k-points): 83 s on 4 vCPUs (Intel Xeon)."]}}